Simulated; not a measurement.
{"formula": "LiAlAs2O7", "space_group": "C2", "property": "dielectric response", "method": {"name": "r²SCAN perturbation theory, at 0 K", "program": "dft", "known_error": "In our tests against measurements, in r²SCAN, electronic permittivities of main-group and closed-shell compounds were typically 4% too high (65 crystals), and static ones under 20 were 4% off (85, mostly measured at room temperature)."}, "notes": ["The indices and the reflectance, at normal incidence, hold well below the gap and above the vibrations, and the polarisability is by Clausius and Mossotti's relation. A single permittivity is a mean over directions, and the single index and the reflectance follow from the mean electronic permittivity. The principal indices are listed lowest first, and the birefringence is their spread.", "Tensors have x along a and y in the plane of a and b, and a Born tensor is that of the atom at its site's listed position, with a row for each direction of the field. An element's sites are numbered in the structure's order.", "The listed frequencies are harmonic, at Γ and transverse, with each degenerate set given once. Stability away from Γ wasn't calculated.", "The static permittivity is for a cell that keeps its shape, so it leaves out any part from a piezoelectric strain.", "The remaining notes are on the crystal's structure and ground state.", "The gap in r²SCAN is typically 20 to 30% too narrow, by our tests."], "structure": {"cell": {"a": 6.595, "b": 8.008, "c": 4.642, "beta": 104.28}, "sites": [["Li", "2a", 0, 0, 0], ["Al", "2a", 0, 0.3749, 0], ["As", "4c", 0.2142, 0.7175, 0.406], ["O", "2b", 0, 0.8115, 0.5], ["O", "4c", 0.1056, 0.1972, 0.2706], ["O", "4c", 0.1487, 0.5302, 0.2641], ["O", "4c", 0.2459, 0.3583, 0.8418]], "relaxed_in": "r²SCAN", "starting_structure": "a calculated one from the Materials Project"}, "values": {"static_permittivity": 10.3, "electronic_permittivity": 3.08, "ionic_permittivity": 7.17, "refractive_index": 1.75, "principal_refractive_indices": [1.745, 1.747, 1.769], "birefringence": 0.024, "reflectance_below_the_gap": 0.075, "electronic_polarisability_Å3_per_formula_unit": 11.6, "static_permittivity_tensor": [[11.8, 0, -3.4], [0, 6.59, 0], [-3.4, 0, 12.4]], "electronic_permittivity_tensor": [[3.12, 0, -0.03], [0, 3.05, 0], [-0.03, 0, 3.06]], "born_charges_e": [{"site": "Li", "mean": 1.19, "tensor": [[1.04, 0, 0.08], [0, 1.28, 0], [0.18, 0, 1.24]]}, {"site": "Al", "mean": 3.46, "tensor": [[3.3, 0, 0.21], [0, 3.34, 0], [-0.28, 0, 3.76]]}, {"site": "As", "mean": 3.73, "tensor": [[4.2, -0.24, -0.14], [0.34, 3.59, 0.23], [0.01, 0.28, 3.38]]}, {"site": "O1", "mean": -1.8, "tensor": [[-3.08, 0, 0.57], [0, -1.16, 0], [0.51, 0, -1.15]]}, {"site": "O2", "mean": -1.73, "tensor": [[-1.68, 0.02, -0.5], [0.07, -1.44, 0.09], [-0.37, 0.21, -2.08]]}, {"site": "O3", "mean": -1.74, "tensor": [[-1.28, -0.18, -0.17], [-0.35, -2.36, -0.67], [-0.19, -0.65, -1.6]]}, {"site": "O4", "mean": -1.67, "tensor": [[-1.88, 0.19, 0.37], [0.35, -1.51, -0.37], [0.34, -0.35, -1.63]]}], "infrared_active_frequencies_cm-1": [80, 138, 159, 215, 217, 247, 253, 267, 292, 314, 330, 355, 362, 383, 414, 417, 439, 457, 483, 489, 518, 519, 566, 791, 836, 847, 878, 886, 955, 972], "permittivity_that_each_adds": [1.57, 0.01, 0.12, 0.58, 0.03, 0.94, 0.16, 0.35, 0.27, 0.64, 0.1, 0.43, 0.03, 0.03, 0.09, 0.09, 0.23, 0.07, 0.19, 0.0, 0.24, 0.29, 0.06, 0.18, 0.1, 0.21, 0.0, 0.0, 0.04, 0.09], "other_optical_frequencies_cm-1": [], "highest_polar_longitudinal_frequency_cm-1": 1042}, "ground_state": {"method": "r²SCAN", "program": "dft", "energy_above_hull_meV_per_atom": 0, "magnetic_order": "none"}, "notes_on_the_results": {"notes": ["Of the 7.17 that the ions add to the mean permittivity, 1.57 comes from the vibration at 80 cm⁻¹ (kinetic energy 53% O and 41% Li), 0.94 from that at 247 cm⁻¹ (61% O and 30% As) and 0.64 from that at 314 cm⁻¹ (57% O and 26% Al). The polar vibrations' mean frequency, weighted by what each adds and taken over inverse squares, is 153 cm⁻¹.", "The lowest optical vibration's kinetic energy is 53% O and 41% Li, and the highest one's 92% O."]}, "run_times": {"this_property": ["r²SCAN DFPT Γ-point phonons, permittivity and Born charges with their ground state (11 atoms, 80 k-points, further k-points of its own for the field's response): 16 s on 16 vCPUs (AMD EPYC)."]}}